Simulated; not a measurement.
{"formula": "Pr2CBr", "space_group": "P6_3/mmc", "property": "magnetic ground state among collinear orders", "method": {"name": "r²SCAN", "program": "our DFT code", "known_error": "On metals with no moment on V to Ni or in an f shell in our tests, it told rightly whether a magnet has a net moment or is an antiferromagnet in 4 of 7, gave moments to 7 of 18 that have no magnetic order, and made weak magnets' moments several times too large. Its competing phases and elements may have used one too. Put on one zero, their energies agreed within 0.13 meV per atom in nine of ten, but about one magnetic run in fifty ended in another state."}, "notes": ["Pr is calculated as trivalent, with its 4f electrons held in the core, so their moment and levels are left out. Its PAW file is pslibrary's, regenerated with an added f projector that was set by agreement with VASP."], "values": {"magnetic_order_without_4f_moments": "none", "kind_of_order_is_decided_in_this_method": true, "net_moment_without_4f_moments_μB_per_formula_unit": 0.0}, "structure": {"cell": {"a": 3.849, "c": 15.007}, "sites": [["Pr", "4f", "1/3", "2/3", 0.5923], ["C", "2a", 0, 0, 0], ["Br", "2c", "1/3", "2/3", 0.25]], "relaxed_in": "r²SCAN", "starting_structure": "a calculated one from the Materials Project"}, "ground_state": {"method": "r²SCAN", "program": "our DFT code", "energy_above_hull_meV_per_atom": 0}, "notes_on_the_results": {"notes": ["Weak moments appear on a coarse mesh of k-points, but not on the finest."]}}